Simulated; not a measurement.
{"formula": "ZnGa2S4", "space_group": "P-42m", "property": "point defect", "of": {"defect": "interstitial S"}, "method": {"name": "r²SCAN supercell at one k-point, searched from several starting structures in PBEsol, corrected for its size, and set against HSE06's band edges", "program": "VASP 6.6.1, with our DFT code for the band edges and the permittivity, and pydefect 0.10.1 for the correction"}, "notes": ["Charges from +4 to −2 were calculated, in a supercell of 56 atoms whose images lie 10.8 Å apart. There, at one mean-value k-point, away from Γ, VASP relaxed 23 defect structures with PBEsol, and then, with r²SCAN, the best at each charge that the defect held. A relaxation stops, often at its first step in the second functional, once it is predicted to gain under 4 meV more in the first or 8 meV in the second, and that gain is counted. One that runs out of steps may have up to 50 meV left. The size correction (after Kumagai and Oba) uses a static permittivity of 8.5 to 9.1 by axis.", "The remaining notes are on the crystal's structure and ground state.", "A real form can lie above another if it is made at high pressure or temperature. DFT can also misrank two forms, as r²SCAN puts rutile above anatase, and hcp Co above bcc.", "The gap in r²SCAN is typically 20 to 30% too narrow, by our tests."], "caution": "Some of these results are doubtful; see the notes after them.", "values": {"host_band_gap_eV": 3.17, "stable_charges": [2, 1, 0], "transition_levels": [{"charges": "+2/+1", "above_valence_band_eV": 0.72, "below_conduction_band_eV": 2.45}, {"charges": "+1/0", "above_valence_band_eV": 0.76, "below_conduction_band_eV": 2.42}], "formation_energy_with_fermi_level_at_valence_band_top_eV": {"+2": 0.55, "+1": 1.27, "0": 2.03, "-1": 5.88, "-2": 8.79}, "formation_energy_with_fermi_level_in_mid_gap_eV": 2.03, "growth_for_these_energies": {"favours_the_defect": "most", "chemical_potentials_from_elements_at_0_K_eV": {"S": 0.0}, "in_equilibrium_with": ["elemental S"]}, "opposite_growth": {"chemical_potentials_from_elements_at_0_K_eV": {"S": -1.1}, "in_equilibrium_with": ["solid ZnS from the Materials Project", "solid GaS from the Materials Project"], "adds_to_formation_energy_eV": 1.1}, "unpaired_electrons": {"+2": 0, "+1": 1, "0": 0}, "capture_of_a_carrier": {"charge_before": 1, "captures": "electron", "zero_phonon_line_eV": 2.42, "relaxation_energy_eV": 0.33, "mean_phonon_energy_meV": 45, "huang_rhys_factor": 7.4, "classical_barrier_to_nonradiative_capture_eV": 3.24, "emission_peak_if_radiative_eV": 2.08, "emission_width_at_300_K_eV": 0.34}}, "structure": {"cell": {"a": 5.191, "c": 5.387}, "sites": [["Zn", "1a", 0, 0, 0], ["Ga", "2f", 0.5, 0, 0.5], ["S", "4n", 0.2621, 0.2621, 0.2453]], "relaxed_in": "r²SCAN", "starting_structure": "a calculated one from the Materials Project"}, "ground_state": {"method": "r²SCAN", "program": "our DFT code", "energy_above_hull_meV_per_atom": 9, "magnetic_order": "none"}, "notes_on_the_results": {"notes": ["Aligned by the mean electrostatic potential, HSE06's valence-band top lies 0.42 eV below r²SCAN's, and its conduction-band bottom 0.21 eV above r²SCAN's, whose gap is 2.55 eV with the supercell's settings. Unless it is said below, a deep level stays put while those edges move, so its depth changes by that edge's shift.", "No negative state was found to be stable in the gap (though the crossing (0/−2) lies only 0.21 eV inside the conduction band).", "At a charge of 0, it has 1 S at 2.05 Å and 1 Ga at 2.21 Å, and one S atom has moved 1.1 Å away from it. At a charge of +1, with one unpaired electron and 70% of the atoms' spin on two S, it has 1 S at 1.98 Å and 1 Ga at 2.29 Å, and one S atom has moved 1.1 Å away from it. At a charge of +2, it has 2 S at 2.14 Å.", "At a charge of −2 it or the atoms near it can rearrange, but the best such structure that was found misses being stable by 0.41 eV where it comes nearest: it has 2 Ga at 2.21 Å and 1 Zn at 2.31 Å, and 3 S atoms have moved 0.7 to 0.8 Å away from it.", "At a charge of +1 the defect can capture an electron from the conduction-band bottom, which frees 2.42 eV. The atoms then move, by 2.2 amu^½ Å in mass-weighted distance, and give 0.33 eV to phonons, so the emission peaks at 2.08 eV. Of that relaxation, 0.12 eV is the correction for the cell's size, mostly for the ions' polarisation beyond it. The motion and its forces are only those within the cell. By the forces that set off that motion, the phonons' mean energy is 45 meV, and so the Huang–Rhys factor is 7.4. That makes the band 0.29 eV wide at half its height in the cold, and 0.34 eV at 300 K. The two states' parabolas cross 3.2 eV up, which is the classical barrier to capture without light. Any error in HSE06's gap passes into these energies. Stiff modes rule the phonons' mean energy, so the Huang–Rhys factor is a lower bound. In our tests in GaN, this method's emission peaks were 0.15 to 0.9 eV too low.", "These numbers aren't settled, and are only for information. With the Fermi level at the valence-band top, the formation energy came out at 0.80 eV at a charge of +3.", "With the Fermi level at the valence-band top, the formation energy is 1.90 eV at a charge of +4. By these runs that charge is never stable, and in a larger cell the defect may not keep it.", "The charge +1 is stable by only 0.02 eV, which is within this method's error, so it may not be stable at all. Each charge's spin was chosen at a k-point that splits degenerate levels, and in PBEsol unless another came close there, so a higher one may be the true one. Only its likeliest places were calculated, so a lower one may have been missed. Only the nearest neighbours are listed, so longer bonds may be left out. HSE06 often makes so wide a gap too narrow, by a few tenths of an eV or, in the widest, by over 2 eV, so levels may lie further from one edge or both than is given, and one just inside the true gap may be missed. The edges' error also passes into the formation energies of charged states, and of those with a shallow or localised carrier.", "The remaining notes are on the crystal's structure and ground state.", "The crystal lies 9 meV per atom above another structure of this formula, one from the Materials Project in space group I-4."], "on_the_method": {"known_error": "This sort of defect wasn't checked systematically, but donors' levels deeper than 0.1 eV were 0.4 eV from measured ones on average, and anion vacancies' 0.6 eV; formation energies were 0.5 eV off for Schottky and Frenkel pairs, nearly all in halides, and a like calculation of neutral oxygen vacancies was 0.8 eV off."}}, "run_times": {"this_property": ["Our DFT code, r²SCAN single point (7 atoms, 54 k-points): 8 s on 4 vCPUs (Intel Xeon).", "Our DFT code, HSE06 single point with band energies, 2 runs (7 atoms, 54 k-points): 19 s (bands at 1 k-point) and 43 s (bands at 4 k-points) on 16 vCPUs (Intel Xeon).", "Our DFT code, r²SCAN single point with band energies (7 atoms, 128 k-points, bands at 4 k-points): 9 s on 4 vCPUs (Intel Xeon).", "Our DFT code, r²SCAN DFPT Γ-point phonons, permittivity and Born charges with their ground state (7 atoms, 96 k-points, further k-points of its own for the field's response): 44 s on 4 vCPUs (AMD EPYC 9R45).", "pydefect, finite-size charge corrections, 25 runs: 2 to 3 s each on 4 vCPUs (Intel Xeon), summing to 53 s.", "Its runs, timed or not, include those on the perfect crystal, and any on an element, but not those behind its hull of competing phases."]}}